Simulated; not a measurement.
{"kind": "a ferroelectric domain wall in a random alloy", "material": "Al₀.₉₁₇B₀.₀₈₃N", "phase": "wurtzite (P6₃mc), whose non-polar parent has flat hexagonal layers. That phase is assumed, and needn't be the stable one, nor switch in practice", "condition": "on its own relaxed lattice", "wall": "180° wall on (21-30), an IDB* with a kink every 2½ cells, whose step moves those kinks", "method": "Plane-wave PAW DFT at 0 K, with no applied field and no zero-point energy, in the DFT code, whose builds are named with the runs below. The main method is r²SCAN+rVV10, on whose forces the structures were relaxed. The periodic cell has 216 sites and two walls, and is 27 Å long. It holds one random arrangement (number 1), with the guests spread evenly over the planes, and its lattice is the single domain's, relaxed in the host's shape. The wall's energy is the mean of four walls, from two cells in which the domains have changed places, so that the alloy's local preference for either domain cancels. One wall was then put at four places, 1.0 Å apart, which climbing elastic bands join. The learned potential PET-MAD proposed starts and steps. It relaxed 6 shaken copies of each single domain, 11 of each place of the wall and several starting paths for each band, and DFT tried the lowest. A copy of a single domain in which a row had reversed wasn't counted, though in a rich alloy one can be lower. The values in r²SCAN, PBEsol, LDA and HSE06 are single points on the main method's structures, stretched as each one's lattice of the pure host is, which tend to agree better than separate relaxations would. In a rich alloy the pure host's stretch leaves the other methods under stress. The DFT code's energies are on a shifted 2×2×1 k-mesh, at a cutoff of 540 eV (510 in HSE06). Its search for lower electronic states was on for each of those points, which were closed shells, without spin. Each step reverses only two columns, so its barrier goes by the few cations in those, and no mean is given.", "numerical_checks": "One arrangement in a small cell is only a sample. Along one series of AlScN the wall's energy strayed from a smooth trend by up to about 20%. Barriers hold only for the cell that is named, since in AlN eight lone defects' effects on one changed by 100% of their mean size, on average, in a cell of twice the area.", "series": ["The 180° wall on (21-30), an IDB* with a kink every 2½ cells, whose step moves those kinks, in AlN alloyed with B, in arrangement 1, changing the share of its Al that is replaced", "The 180° wall on (21-30), an IDB* with a kink every 2½ cells, whose step moves those kinks, in AlN with about 8% of its Al replaced, in arrangement 1, changing the guests"], "lab_check": "No measured barrier or binding energy was found, nor any directly measured wall energy, so those are unchecked. The main method met five of six marks on walls' structure and gap, which were set beforehand. At GaN's (10-10) wall one domain's Ga layers lie 7.5 pm along c from the other's N layers, against a measured 8 ± 1 (7% less), and the wall expands by 4.7 pm, against 0 ± 4, which is the miss (1.7% of the planes' spacing; Labat et al., doi:10.1021/acsnano.5b03857). That plane is lower than (11-20), as is seen. The gap there is unchanged within 0.4%, where luminescence suggests a fall of 0.55% (arXiv:1607.04036). That met its mark only barely, so small changes of a gap shouldn't be trusted. In GaN with 31% Sc, the steps between facing columns are 2% larger for the metals, and 15% smaller for N, than those imaged in a film that its authors modelled at that share (arXiv:2312.08645).", "wall_energy_mJ_per_m2": {"r²SCAN+rVV10": 273, "r²SCAN": 252, "PBEsol": 281, "LDA": 303, "HSE06": 263}, "agreement": "The methods agree on the sign of the wall's energy, and span 17% of the largest value.", "frame": "The wall lies in the xy plane, with the domain A above it and B below, and a step moves it upwards, so that B grows. From the non-polar parent, A's cations are shifted against its anions towards +x, and B's towards −x, and at a 90° wall both towards +z as well. A row is a line of atoms along x.", "steps": [{"band": 1, "cations_in_the_rows_that_reverse": {"Al": 3, "B": 1}, "barrier_upwards_and_downwards_eV": {"r²SCAN+rVV10": [0.896, 0.684], "r²SCAN": [0.895, 0.673], "PBEsol": [0.901, 0.706], "LDA": [0.943, 0.757], "HSE06": [0.932, 0.698]}}, {"band": 2, "cations_in_the_rows_that_reverse": {"Al": 3, "B": 1}, "barrier_upwards_and_downwards_eV": {"r²SCAN+rVV10": [0.574, 0.831], "r²SCAN": [0.571, 0.83], "PBEsol": [0.589, 0.844], "LDA": [0.633, 0.888], "HSE06": [0.592, 0.871]}}, {"band": 3, "cations_in_the_rows_that_reverse": {"Al": 4}, "barrier_upwards_and_downwards_eV": {"r²SCAN+rVV10": [0.873, 0.658], "r²SCAN": [0.89, 0.676], "PBEsol": [0.811, 0.619], "LDA": [0.815, 0.618], "HSE06": [0.897, 0.681]}}], "in_r²SCAN+rVV10": {"lattice_Å": {"a": 3.061, "c": 4.91}, "shift_between_the_domains_as_a_share_of_the_pure_host's": 0.995, "wall's_area_in_the_cell_Å2": 79.5, "pure_host's_wall_energy_mJ_per_m2": 292, "bonds_and_charges": {"about": "An ion's neighbours are the counter-ions within 1.27 times the mean of its three shortest bonds.", "in_a_single_domain": {"Al": {"ions_by_number_of_neighbours": {"4": 99}, "shortest_mean_longest_bond_Å": [1.843, 1.884, 1.95], "least_and_most_Bader_charge": [2.49, 2.5]}, "N": {"least_and_most_Bader_charge": [-2.51, -2.24]}, "B": {"ions_by_number_of_neighbours": {"4": 9}, "shortest_mean_longest_bond_Å": [1.592, 1.666, 1.831], "least_and_most_Bader_charge": [2.15, 2.21]}}, "within_2.9_Å_of_the_walls": {"Al": {"ions_by_number_of_neighbours": {"4": 43}, "shortest_mean_longest_bond_Å": [1.816, 1.878, 1.958], "least_and_most_Bader_charge": [2.49, 2.51]}, "N": {"least_and_most_Bader_charge": [-2.51, -2.29]}, "B": {"ions_by_number_of_neighbours": {"3": 1, "4": 4}, "shortest_mean_longest_bond_Å": [1.52, 1.639, 1.779], "least_and_most_Bader_charge": [2.17, 2.24]}}}}, "gap_on_the_k-mesh,_which_misses_Γ,_in_a_single_domain_and_with_the_walls_eV": {"r²SCAN+rVV10": [5.62, 4.58], "HSE06": [6.37, 5.33]}, "structure_in_r²SCAN+rVV10": {"about": "The atoms within 2.9 Å of the plane where the domains were joined, in Å.", "cell": [[9.819, 0.0, 0.0], [0.0, 8.099, 0.0], [0.009, 2.918, 27.157]], "atoms": ["Al -0.463 2.286 -2.687", "N 2.603 2.313 -2.655", "Al 4.480 2.295 -2.596", "N 7.473 2.288 -2.661", "Al 2.009 4.076 -2.367", "N 0.145 4.020 -2.372", "Al 6.932 4.057 -2.357", "N 5.043 4.056 -2.364", "Al -0.340 7.497 -1.693", "N 2.478 7.295 -1.729", "Al 4.394 7.487 -1.600", "N 7.589 7.505 -1.642", "Al 2.035 1.070 -1.371", "N 0.141 1.134 -1.388", "Al 6.886 1.125 -1.311", "N 4.966 1.158 -1.167", "Al -0.375 4.633 -0.695", "N 2.556 4.820 -0.718", "Al 4.497 4.647 -0.700", "N 7.546 4.672 -0.705", "B 1.922 6.200 -0.764", "N 0.437 6.311 -0.438", "Al 6.930 6.361 -0.309", "N 5.063 6.337 -0.348", "Al 0.249 1.731 0.378", "N 2.118 1.747 0.363", "B 5.207 1.756 0.403", "N 6.861 1.765 0.431", "Al 2.694 3.487 0.706", "N -0.325 3.438 0.720", "Al 7.569 3.456 0.725", "N 4.620 3.287 0.615", "Al 0.485 6.921 1.383", "N 2.335 6.897 1.601", "Al 5.029 7.001 1.384", "N 6.969 6.957 1.460", "Al 2.787 0.602 1.670", "N -0.326 0.526 1.648", "Al 7.600 0.572 1.710", "N 4.668 0.763 1.539", "Al 0.325 4.103 2.347", "N 2.225 4.267 2.355", "Al 5.113 4.060 2.307", "N 6.994 4.086 2.361", "B 2.783 5.861 2.670", "N -0.324 5.804 2.636", "Al 7.638 5.792 2.734", "N 4.423 5.792 2.691"]}, "run_times": ["r²SCAN+rVV10 relaxation of the unit cell, with starts or steps proposed by the learned potential PET-MAD, and its Berry phases (4 atoms): 26 s on 8 vCPUs (AMD EPYC).", "r²SCAN+rVV10 relaxations and elastic bands of a clean wall in the DFT code, with starts or steps proposed by the learned potential PET-MAD (108 atoms): 710 s on 8 vCPUs (AMD EPYC).", "r²SCAN+rVV10 single points, with a search for lower electronic states (108 atoms): 142 s on 8 vCPUs (AMD EPYC).", "r²SCAN+rVV10 relaxations of the alloy's two single domains, in the DFT code, with starts or steps proposed by the learned potential PET-MAD (216 atoms): 267 s on 8 vCPUs (AMD EPYC).", "r²SCAN+rVV10 relaxations of the alloy with the wall at one place, in the DFT code, with starts or steps proposed by the learned potential PET-MAD, 5 runs (216 atoms): 183 to 264 s each on 8 vCPUs (AMD EPYC).", "r²SCAN+rVV10 elastic bands of one step of the wall, in the DFT code, with starts or steps proposed by the learned potential PET-MAD, 3 runs (216 atoms): 980 to 2,131 s each on 8 vCPUs (AMD EPYC).", "r²SCAN+rVV10 single points, with a search for lower electronic states (216 atoms): 289 s on 16 vCPUs (AMD EPYC).", "r²SCAN relaxation of the unit cell, with starts or steps proposed by the learned potential PET-MAD, and its Berry phases (4 atoms): 22 s on 8 vCPUs (AMD EPYC).", "r²SCAN single points, with a search for lower electronic states (216 atoms): 277 s on 16 vCPUs (Intel Xeon).", "PBEsol relaxation of the unit cell, with starts or steps proposed by the learned potential PET-MAD, and its Berry phases (4 atoms): 20 s on 8 vCPUs (AMD EPYC).", "PBEsol single points, with a search for lower electronic states (216 atoms): 147 s on 16 vCPUs (AMD EPYC).", "LDA relaxation of the unit cell, with starts or steps proposed by the learned potential PET-MAD, and its Berry phases (4 atoms): 17 s on 8 vCPUs (AMD EPYC).", "LDA single points, with a search for lower electronic states (216 atoms): 139 s on 16 vCPUs (AMD EPYC).", "HSE06 relaxation of the unit cell, with starts or steps proposed by the learned potential PET-MAD (4 atoms): 19 s on 8 vCPUs (AMD EPYC).", "HSE06 single points, with a search for lower electronic states (216 atoms): 108 s on one H200."]}